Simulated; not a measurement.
{"formula": "Y2IrGa6", "space_group": "C2/m", "property": "Bader charges", "method": {"name": "r²SCAN, with Bader's analysis of the density", "program": "our DFT code", "known_error": "In our tests on over 100 crystals, our DFT code's and VASP's mean charges of an element differed by 0.01 e in the median, and by about 0.3 e at most, in perchlorates, where our DFT code's match a calculation with all the electrons."}, "notes": ["Sites are numbered by element in the order of the structure's list, and are given only where an element's atoms differ by 0.05 e or more.", "A Bader charge is not an oxidation state: in a salt it's usually smaller, and in an alloy it also counts how the atoms share the space.", "Our own script averages the atoms' charges, and gives any maximum of the density on a bond between two like atoms of a non-metal or metalloid to those atoms.", "Electrons between the atoms, as in an electride, count as an atom's unless the density has a maximum there.", "The values leave out spin–orbit coupling."], "structure": {"cell": {"a": 10.341, "b": 5.59, "c": 5.794, "beta": 99.06}, "sites": [["Y", "4i", 0.3543, 0, 0.1476], ["Ir", "2a", 0, 0, 0], ["Ga", "4i", 0.1587, 0, 0.7041], ["Ga", "8j", 0.1165, 0.2606, 0.3312]], "relaxed_in": "r²SCAN", "starting_structure": "a calculated one from the Alexandria database"}, "values": {"mean_charges_e": {"Y": 1.62, "Ir": -1.45, "Ga": -0.3}, "charges_of_unlike_sites_e": {"Ga1": -0.45, "Ga2": -0.22}, "mean_basin_volumes_Å3": {"Y": 15.7, "Ir": 24.1, "Ga": 18.3}}, "ground_state": {"method": "r²SCAN", "program": "our DFT code", "energy_above_hull_meV_per_atom": 103, "magnetic_order": "none"}, "run_times": {"this_property": ["Our DFT code, r²SCAN single point with Bader charges (9 atoms, 560 k-points): 21 s on 16 vCPUs (Intel Xeon)."]}}